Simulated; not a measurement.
{"formula": "Sr2Au2In3", "space_group": "C2/m", "property": "optical response and colour of a metal", "method": {"name": "r²SCAN", "program": "dft", "known_error": "In our tests on 21 metals, its reflectance near 633 nm missed the measured one by 4 percentage points in the median, but by 19 to 28 in copper, TiN and AuAl₂, and in an earlier test by 38 in VN."}, "notes": ["The spectrum is that of independent particles, without local fields or spin–orbit coupling. The free electrons' damping isn't calculated, but taken as 0.1 eV. The transitions between bands are smeared by 0.1 eV, and their lifetimes, which would smooth peaks and dips, are left out.", "A reflectance is a flat surface's at normal incidence, and the colour is that of its mirror reflection in daylight. They and ε are means over polarisations. The film is free-standing and has that mean ε, and the sunlight is AM1.5G. The sphere is far smaller than the wavelength, and a value for a range is a mean over photon energy.", "r²SCAN puts the filled d bands of Au too high, so any transitions from them begin too low, in a true metal by some tenths of an eV.", "The lowest plasmon is taken as the first energy at which ε₁ rises through zero with an ε₂ under 2, or under 5 if that zero is sharp. The strongest peak of energy loss can lie far higher. Over 8 eV ε₁ often grazes zero, so the plasmon can be many eV wide, and another zero could have counted. Its energy hasn't been tested against measurement."], "values": {"unscreened_plasma_energy_of_free_electrons_eV": 4.44, "least_unscreened_plasma_energy_over_polarisations_eV": 3.33, "polarisation_of_plasmon_and_onset": "in the direction in which the crystal conducts best", "lowest_plasmon_eV": 10.56, "interband_onset_eV": null, "reflectance_percent": {"450 nm": 60, "550 nm": 64, "633 nm": 64, "650 nm": 65}, "permittivity_at_633_nm": {"ε1": -9.8, "ε2": 15}, "interband_ε2": {"0.5 eV": 88, "0.75 eV": 57, "1 eV": 38, "1.25 eV": 32, "1.5 eV": 23, "2 eV": 15, "3 eV": 8.0, "5 eV": 4.1}, "plasmonic_quality_−ε1/ε2_at_633_nm": 0.64, "colour_CIELAB": {"L*": 84, "a*": -1, "b*": 3, "C*": 3}, "sunlight_absorbed_by_an_opaque_piece_percent": 33, "daylight_through_a_10_nm_film_percent": 29, "width_of_hyperbolic_range_eV": 0.0, "absorption_of_a_small_sphere_in_water_um2_per_um3": {"400 to 700 nm": 20, "700 to 1350 nm": 4.4}, "mean_interband_ε2_from_800_to_2500_nm": 44}, "structure": {"cell": {"a": 11.403, "b": 4.58, "c": 7.87, "beta": 115.88}, "sites": [["Sr", "4i", 0.3581, 0, 0.2163], ["Au", "4i", 0.352, 0, 0.7809], ["In", "2a", 0, 0, 0], ["In", "4i", 0.1247, 0, 0.4378]], "relaxed_in": "r²SCAN", "starting_structure": "a calculated one from the Alexandria database"}, "ground_state": {"method": "r²SCAN", "program": "dft", "energy_above_hull_meV_per_atom": 76, "magnetic_order": "none"}, "notes_on_the_results": {"notes": ["The free electrons' plasma energy is 4.44 eV (5.3 at 46° from c, 4.5 along b and 3.3 at 21° from a). The plasmon is given for light polarised in the direction in which the crystal conducts best. With the transitions between bands, the lowest plasmon lies at 10.56 eV, where that polarisation's ε₁ rises through zero and ε₂, with the free electrons' part, is 0.82.", "For light polarised in the direction in which the crystal conducts best, the ε₂ of the transitions between bands is already over 1 at 0.3 eV, the lowest energy that is looked at, so no onset is given. A clear window, in which it stays under 1 just above the plasmon, is looked for only where the plasmon lies under 5 eV.", "At 633 nm, by axis, ε is −17 + 15i at 46° from c, −9.2 + 16i along b and −2.8 + 15i at 20° from a. Depending on the polarisation, the reflectance runs from 53 to 76%, a contrast of 23 points.", "The absorption of a small sphere of it in water has no strong, clear peak between 0.5 and 5 eV, but rises to 106 μm² per μm³ by 5 eV. The sphere's plasmon needs ε₁ near −3.5 and a small ε₂."]}, "run_times": {"this_property": ["r²SCAN single point with independent-particle optics (7 atoms, 360 k-points, 180-point k-mesh for the optics, 112 bands, k·p interpolation between the k-points): 2.1 min on 4 vCPUs (AMD EPYC)."]}}